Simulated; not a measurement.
{"material": "amorphous SiO₂/largely crystalline HfO₂ with an oxide layer of 75% V and 25% Tc", "family": "dipole layers between amorphous silica and largely crystalline hafnia", "design": {"dopant": "Tc", "codopant": "V", "share": 75}, "added_cations_1e14_per_cm2": {"Tc": 1.81, "V": 5.44}, "method": "Learned potentials made this structure. NEP89 quenched the two films, and PET-MAD relaxed them, and then, with every mass set to 25 u, melted the middle of the stack at 5000 K, held it at 3200 K for 4.5 ps, cooled it to 1400 K in 9 ps and then to 100 K, and relaxed it. r²SCAN at 500 eV (PAW, Γ point, dipole correction) then relaxed it for up to 12 steps, towards 0.12 eV/Å. Atoms tagged 0 stayed where the potentials put them, and those tagged 2 moved as one body. The undoped stacks' and crystalline oxides' values were calculated beforehand in the DFT code, with the same PAW files. A threshold shift is the vacuum step of a blank, which is the same stack with a layer of HfO₂, less this stack's. In trials with Tc alone, no chain of bonds joined the silica to the hafnia in 8 of 11 cells. The shift of such a cell is that of two separate faces with the oxide between them, and not of a bonded gate stack.", "check_against_measurements": "This method missed its check: for six elements, differences between mean shifts were 0.32 V off, where 0.25 was allowed and predicting no change gives 0.44. That supports a large change's direction, and not its size. The other quantities are unchecked. No measured shift was compared for Tc. No measured shift was compared for V.", "limits": "There is no silicon channel, gate metal or fixed charge, and the layer was put at the interface by hand. The potentials have no explicit long-range electrostatics. PET-MAD's energies favour large dipoles more than r²SCAN's do, so it probably exaggerates differences between layers. The slab's free faces can set its gap. The melt's height is fixed by an assumed volume for each oxide, which the added thickness mostly repeats.", "note": "This is one small glass. Its step scatters from glass to glass by 0.6 to 1.2 V, depending on the layer, so only the mean of many is a prediction. A state's shares are as the DFT code divides it among the atoms, and another division would give other shares.", "zero_of_the_shifts": "The blank only adds HfO₂ to HfO₂, which should shift nothing, yet its vacuum step lies 0.26 ± 0.05 V from that of the stack with no layer, for an unknown cause. So the zero of these shifts is unsure by about that much, and those from the blank were mostly more negative than the measured ones. This layer's mean shift is negative from the blank and positive from the stack with no layer, so the calculation doesn't show which way it moves a threshold.", "r2SCAN": {"vacuum_step_hafnia_less_silica_eV": -0.926, "slab_gap_eV": 1.86, "highest_filled_state_shares": {"O": 0.96, "Si": 0.0, "Hf": 0.04, "V": 0.0, "Tc": 0.0}, "lowest_empty_state_shares": {"O": 0.48, "Si": 0.01, "Hf": 0.01, "V": 0.01, "Tc": 0.49}, "threshold_shift_V": -0.719, "largest_force_left_eV_per_angstrom": 0.412, "dopants": {"Tc": {"effective_coordination_number": 3.8, "oxygen_bond_angstrom": 1.717, "share_of_its_oxygens_on_Si": 0.25, "share_of_its_oxygens_on_Hf": 0.12}, "V": {"effective_coordination_number": 3.8, "oxygen_bond_angstrom": 1.725, "share_of_its_oxygens_on_Si": 0.0, "share_of_its_oxygens_on_Hf": 0.77}}, "Si_O_Si_bridges": 47, "oxygens_on_one_Si": 2, "O_O_bonds": 0}, "structure_from_the_learned_potentials": {"cell_angstrom": [10.5, 10.5, 31.0], "elements": "O O O O O O Si Si Si O O O Si O Si Si Si Si O O O O O Si O O O Si O O Si O O O Si O O O Si O O Si O O O O O Si Si O Si O O O O O Si O O Si O Si O Si Si Si O O Si O O O O Hf Hf O Hf Hf O O Hf O O O Hf O O O O O O O Hf O Hf O O O O O Hf Hf O O O Hf Hf Hf O Hf O Hf O O O Hf O Hf O O O O O Hf O O O O O Hf O O Hf O Hf O O O Hf O O Hf Hf O O O O O V O O O O Tc V Tc O V O O O V O O O O O V O O O O V O", "tags": "110011000000110100011000011101011011011011000001000010111000010101010111122221121222212121222121212221222112111121121212212111122212111111112212111111111111111111111111111111", "positions_angstrom": [[9.084, 5.76, 15.027], [3.797, 5.483, 11.106], [2.245, 6.961, 6.174], [9.739, 0.756, 5.387], [1.04, 1.157, 11.399], [7.393, 10.074, 10.118], [4.377, 3.445, 6.955], [8.325, 4.834, 6.735], [2.793, 5.748, 7.102], [3.972, 4.904, 6.323], [1.731, 2.239, 9.025], [9.006, 8.667, 5.715], [5.088, 0.049, 12.327], [4.197, 9.286, 12.815], [6.05, 4.673, 8.963], [7.91, 0.18, 11.553], [5.438, 9.182, 6.791], [8.047, 7.608, 6.512], [8.058, 1.578, 7.158], [3.118, 2.74, 11.189], [3.573, 7.949, 10.632], [2.16, 9.079, 7.924], [0.265, 2.458, 6.964], [9.608, 6.411, 8.746], [4.755, 3.789, 8.515], [7.065, 3.867, 9.906], [2.931, 6.957, 13.013], [0.493, 10.136, 11.458], [3.973, 8.956, 6.116], [8.518, 4.188, 11.987], [6.451, 1.424, 7.035], [7.916, 1.795, 11.394], [3.648, 4.128, 13.274], [10.213, 9.863, 7.594], [9.929, 4.782, 11.414], [0.518, 3.684, 10.897], [1.187, 9.284, 5.517], [5.608, 6.141, 9.532], [4.243, 2.886, 12.359], [9.506, 5.06, 7.848], [9.585, 5.913, 10.292], [3.902, 5.653, 12.733], [5.422, 9.258, 8.434], [1.712, 4.614, 7.574], [3.032, 2.526, 6.841], [6.487, 8.022, 6.385], [5.645, 2.652, 6.323], [4.055, 6.561, 9.882], [9.346, 2.083, 6.298], [3.34, 6.514, 8.414], [2.411, 8.58, 6.388], [6.914, 4.845, 7.582], [6.693, 10.351, 12.618], [8.411, 7.38, 8.121], [0.454, 9.517, 9.995], [9.417, 10.168, 11.966], [1.61, 2.477, 10.634], [0.404, 7.352, 8.517], [8.251, 6.157, 5.798], [1.647, 2.975, 7.596], [6.047, 0.08, 6.232], [3.032, 8.364, 12.146], [5.942, 1.275, 8.568], [7.293, 3.281, 11.383], [10.173, 9.781, 5.973], [5.926, 10.414, 9.457], [8.738, 3.546, 5.814], [4.919, 0.167, 10.704], [0.667, 8.96, 8.538], [5.797, 3.334, 12.031], [1.608, 9.175, 12.21], [4.456, 1.399, 13.001], [7.064, 6.195, 19.87], [1.972, 4.407, 24.081], [8.969, 4.4, 24.087], [0.22, 0.265, 23.789], [0.225, 6.99, 25.182], [3.394, 3.233, 17.747], [5.165, 9.329, 21.816], [7.223, 5.516, 23.802], [9.211, 0.237, 19.942], [7.223, 0.266, 23.796], [5.474, 5.846, 25.613], [0.204, 2.987, 23.598], [3.721, 1.737, 25.182], [9.003, 4.524, 18.144], [1.97, 0.597, 25.599], [6.84, 2.354, 16.319], [5.469, 3.035, 25.566], [1.671, 7.094, 21.299], [1.98, 8.29, 25.545], [3.739, 8.239, 23.593], [0.216, 1.738, 25.181], [3.479, 3.873, 19.812], [3.73, 6.992, 25.181], [2.067, 4.212, 21.971], [8.976, 8.287, 25.559], [4.108, 6.251, 21.061], [1.976, 5.85, 25.605], [1.964, 3.037, 25.548], [5.476, 9.652, 24.077], [7.149, 3.951, 17.396], [8.972, 0.592, 25.607], [3.725, 0.266, 23.787], [5.48, 8.288, 25.557], [7.248, 2.496, 21.525], [5.405, 0.032, 20.231], [5.475, 4.401, 24.09], [0.368, 9.202, 20.008], [3.741, 2.682, 21.524], [1.431, 2.91, 17.897], [5.456, 5.118, 20.035], [5.467, 0.592, 25.605], [9.102, 1.683, 21.623], [7.184, 7.467, 16.916], [7.219, 1.738, 25.189], [9.3, 9.454, 21.861], [8.971, 9.651, 24.08], [7.229, 7.762, 14.316], [8.978, 5.845, 25.611], [3.729, 2.988, 23.6], [3.578, 6.299, 18.693], [3.727, 5.514, 23.797], [1.98, 0.192, 20.339], [3.452, 9.114, 19.695], [5.43, 1.555, 21.727], [5.487, 4.085, 21.813], [8.963, 3.035, 25.565], [7.217, 2.985, 23.604], [1.974, 9.656, 24.073], [7.3, 0.641, 20.4], [0.222, 5.513, 23.796], [3.575, 8.069, 21.546], [2.02, 1.656, 21.846], [0.29, 2.797, 21.525], [8.836, 4.196, 21.913], [2.01, 9.459, 21.973], [7.231, 3.632, 19.824], [2.064, 5.418, 20.293], [8.642, 9.421, 18.451], [0.219, 8.238, 23.596], [7.228, 6.992, 25.188], [8.769, 5.177, 20.148], [7.229, 8.236, 23.599], [9.844, 3.019, 16.169], [6.645, 5.176, 15.817], [9.158, 1.795, 18.383], [3.688, 1.223, 19.946], [5.708, 1.123, 16.853], [9.62, 6.951, 20.907], [1.251, 6.07, 15.38], [0.178, 5.527, 12.667], [1.89, 10.473, 18.137], [6.144, 6.692, 14.996], [2.482, 6.265, 17.427], [10.471, 6.353, 14.307], [5.352, 6.049, 13.416], [0.029, 8.259, 21.437], [0.272, 4.316, 20.166], [4.828, 7.468, 15.67], [5.781, 1.345, 18.464], [10.152, 3.035, 17.727], [6.697, 10.171, 16.477], [1.156, 5.887, 18.373], [4.26, 10.017, 17.081], [3.072, 4.823, 16.627], [6.048, 9.023, 18.951], [3.038, 9.316, 17.894], [5.348, 4.25, 18.125], [0.423, 1.351, 20.027], [4.201, 1.99, 16.447], [10.288, 8.005, 14.113], [7.182, 8.947, 17.687], [2.395, 7.979, 16.931]]}, "structure_after_r2SCAN": {"cell_angstrom": [10.5, 10.5, 31.0], "elements": "O O O O O O Si Si Si O O O Si O Si Si Si Si O O O O O Si O O O Si O O Si O O O Si O O O Si O O Si O O O O O Si Si O Si O O O O O Si O O Si O Si O Si Si Si O O Si O O O O Hf Hf O Hf Hf O O Hf O O O Hf O O O O O O O Hf O Hf O O O O O Hf Hf O O O Hf Hf Hf O Hf O Hf O O O Hf O Hf O O O O O Hf O O O O O Hf O O Hf O Hf O O O Hf O O Hf Hf O O O O O V O O O O Tc V Tc O V O O O V O O O O O V O O O O V O", "tags": "110011000000110100011000011101011011011011000001000010111000010101010111122221121222212121222121212221222112111121121212212111122212111111112212111111111111111111111111111111", "positions_angstrom": [[8.432, 5.859, 14.433], [3.688, 5.456, 11.054], [2.245, 6.961, 6.174], [9.739, 0.756, 5.387], [1.018, 1.156, 11.384], [7.364, 10.059, 10.112], [4.377, 3.445, 6.955], [8.325, 4.834, 6.735], [2.793, 5.748, 7.102], [3.972, 4.904, 6.323], [1.731, 2.239, 9.025], [9.006, 8.667, 5.715], [5.056, 0.045, 12.327], [4.144, 9.29, 12.792], [6.05, 4.673, 8.963], [7.872, 0.176, 11.543], [5.438, 9.182, 6.791], [8.047, 7.608, 6.512], [8.058, 1.578, 7.158], [3.104, 2.708, 11.193], [3.557, 7.942, 10.629], [2.16, 9.079, 7.924], [0.265, 2.458, 6.964], [9.608, 6.411, 8.746], [4.755, 3.789, 8.515], [7.059, 3.853, 9.89], [2.807, 6.942, 12.963], [0.459, 10.143, 11.448], [3.973, 8.956, 6.116], [8.503, 4.157, 11.956], [6.451, 1.424, 7.035], [7.858, 1.784, 11.369], [3.598, 4.129, 13.25], [10.213, 9.863, 7.594], [9.902, 4.747, 11.376], [0.513, 3.678, 10.872], [1.187, 9.284, 5.517], [5.591, 6.124, 9.562], [4.22, 2.886, 12.365], [9.506, 5.06, 7.848], [9.565, 5.903, 10.28], [3.792, 5.649, 12.678], [5.422, 9.258, 8.434], [1.712, 4.614, 7.574], [3.032, 2.526, 6.841], [6.487, 8.022, 6.385], [5.645, 2.652, 6.323], [4.033, 6.553, 9.883], [9.346, 2.083, 6.298], [3.34, 6.514, 8.414], [2.411, 8.58, 6.388], [6.914, 4.845, 7.582], [6.658, 10.349, 12.605], [8.411, 7.38, 8.121], [0.436, 9.52, 9.986], [9.385, 10.198, 11.928], [1.603, 2.466, 10.631], [0.404, 7.352, 8.517], [8.251, 6.157, 5.798], [1.647, 2.975, 7.596], [6.047, 0.08, 6.232], [2.982, 8.36, 12.132], [5.942, 1.275, 8.568], [7.26, 3.271, 11.372], [10.173, 9.781, 5.973], [5.904, 10.418, 9.46], [8.738, 3.546, 5.814], [4.896, 0.185, 10.703], [0.667, 8.96, 8.538], [5.76, 3.344, 12.005], [1.564, 9.176, 12.197], [4.447, 1.402, 13.028], [6.282, 6.821, 19.516], [1.143, 5.074, 23.581], [8.14, 5.068, 23.587], [-0.608, 0.933, 23.289], [-0.603, 7.658, 24.682], [2.7, 3.651, 17.435], [4.33, 10.044, 21.278], [6.395, 6.183, 23.302], [8.373, 0.797, 19.556], [6.395, 0.934, 23.296], [4.646, 6.514, 25.113], [-0.624, 3.654, 23.098], [2.893, 2.405, 24.682], [8.244, 5.077, 17.692], [1.142, 1.265, 25.099], [6.034, 2.803, 15.582], [4.64, 3.702, 25.067], [0.841, 7.781, 21.034], [1.152, 8.958, 25.045], [2.911, 8.907, 23.094], [-0.612, 2.406, 24.681], [2.608, 4.636, 19.37], [2.902, 7.66, 24.682], [1.213, 4.803, 21.539], [8.147, 8.955, 25.059], [3.155, 6.975, 20.382], [1.148, 6.518, 25.105], [1.135, 3.704, 25.048], [4.647, 10.319, 23.578], [6.498, 3.895, 17.304], [8.143, 1.26, 25.107], [2.896, 0.934, 23.287], [4.652, 8.956, 25.057], [6.437, 3.098, 21.101], [4.591, 0.707, 19.663], [4.646, 5.069, 23.59], [-0.4, 9.814, 19.518], [2.939, 3.404, 21.008], [0.689, 3.528, 17.513], [4.622, 5.833, 19.461], [4.638, 1.259, 25.105], [8.3, 2.281, 21.187], [6.544, 7.965, 16.677], [6.391, 2.406, 24.689], [8.473, 10.071, 21.348], [8.142, 10.319, 23.58], [6.865, 8.02, 14.201], [8.15, 6.512, 25.111], [2.901, 3.655, 23.101], [3.654, 7.076, 17.875], [2.899, 6.182, 23.297], [1.168, 0.88, 19.707], [2.634, 9.783, 19.18], [4.566, 2.226, 21.158], [4.621, 4.79, 21.296], [8.134, 3.703, 25.065], [6.389, 3.652, 23.104], [1.145, 10.324, 23.574], [6.474, 1.261, 19.976], [-0.607, 6.18, 23.296], [2.746, 8.792, 21.05], [1.218, 2.318, 21.195], [-0.543, 3.422, 21.025], [8.07, 4.823, 21.435], [1.226, 10.202, 21.426], [6.536, 4.198, 19.42], [1.188, 6.09, 19.984], [7.875, 10.109, 17.981], [-0.609, 8.905, 23.096], [6.399, 7.66, 24.689], [7.963, 5.803, 19.655], [6.401, 8.904, 23.099], [9.235, 3.58, 15.757], [6.19, 5.513, 15.848], [8.113, 2.527, 17.862], [2.896, 1.998, 19.213], [4.981, 1.64, 16.225], [8.897, 7.566, 20.366], [0.474, 6.397, 15.387], [0.122, 5.528, 12.628], [1.1, 11.026, 17.532], [5.792, 6.94, 14.897], [2.31, 6.866, 16.924], [9.939, 6.492, 14.052], [5.236, 6.129, 13.286], [-0.735, 8.882, 20.945], [-0.523, 4.935, 19.654], [4.314, 7.622, 15.307], [5.312, 2.012, 17.843], [9.432, 3.636, 17.325], [5.941, 10.608, 15.932], [1.058, 6.683, 18.075], [3.581, 10.597, 16.687], [2.56, 5.288, 16.262], [5.293, 9.658, 18.506], [2.29, 9.87, 17.348], [4.622, 4.525, 17.842], [-0.473, 1.984, 19.43], [3.428, 2.457, 16.01], [9.734, 8.095, 13.626], [6.432, 9.53, 17.246], [1.861, 8.529, 16.313]]}, "run_times": ["melt and quench of 2 cells with the learned potential PET-MAD, 64 runs (174 atoms): 2,580 to 5,944 s each on 4 vCPUs (AMD EPYC, Intel Xeon).", "r²SCAN relaxation, 127 runs (174 atoms): 127 to 1,290 s each on 16 vCPUs (AMD EPYC, Intel Xeon).", "HSE06 single point, 4 runs (174 atoms): 1,443 to 2,003 s each on 16 vCPUs (Intel Xeon)."]}